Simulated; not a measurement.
{"subject": "Diffusion of one Rh adatom at a B step (with a triangular microfacet) of Rh(111)", "series": ["Adatoms at a B step (with a triangular microfacet) of Rh(111), in which the adatom changes", "Rh adatoms at a B step (with a triangular microfacet) of metals' close-packed faces, in which the substrate's metal changes", "Metals' own adatoms at a B step (with a triangular microfacet) of metals' close-packed faces, in which the metal changes"], "substrate": "The cell has Rh₉₆ and one adatom, in 10.69 × 12.54 Å at 90°, and is 24.7 Å high. It was cut from the fcc crystal (a = 3.780 Å in PBEsol), with close-packed rows along x, and its lowest 48 atoms are held. The slab is the vicinal (3 3 2) face, whose straight steps have no kinks and lie only five or six rows apart. The clean slab was relaxed in each semilocal method, also from one random shake, which found nothing lower by over 0.02 eV. No other reconstruction was tried, whatever the real face does.", "method": {"PBEsol": "Plane-wave PAW in the DFT code, with a cutoff of 420 eV (the middle of a smooth one), 3 × 3 k-points centred on Γ, Gaussian smearing of 0.15 eV extrapolated to zero, and a dipole correction. Sites and saddles were run without spin, unless a test of each found a lower magnetic state. Each site and saddle is converged to 0.03 eV/Å on DFT's own forces, and each saddle's DFT curvature along its path is negative or nearly zero, unless a doubt says otherwise. Forces had an SCF tolerance of 1e-6 eV an atom, which is looser than the default. Each energy had the default, and the program's search for lower electronic states. In a magnetic slab that search keeps the order of the slab's moments.", "r²SCAN+rVV10": "Converged in the same way at its own lattice constant (+0.2%), with a cutoff of 450 eV. Its points began at PBEsol's, and it had no search of its own for other sites or paths.", "RPBE": "Converged in the same way at its own lattice constant (+1.9%), with a cutoff of 420 eV. Its points began at PBEsol's, and it had no search of its own for other sites or paths.", "search": "The learned potential PET-MAD-S v1.6.0, corrected to this case's 31 PBEsol points, proposed the structures. From 19 unlike places it found 7 sites and traced 4 paths between sites, and 3 exchanges with one surface atom, of which DFT followed the lowest if it came within about 0.6 eV of the hops. Every energy here is DFT's, but which sites a saddle joins, and the stability of each point in other directions, rest on that corrected potential.", "left_out": "The energies have no zero-point or thermal part, and no spin–orbit coupling. The cell is neutral, and the surface has no defects but those named."}, "known_errors": ["Against 5 measured barriers along steps, r²SCAN+rVV10's median error is 35% (0.27 eV), and against 10 measured Ehrlich–Schwoebel barriers it is 0.15 eV (120% of their mean size), with 0.68 eV the worst. PBEsol's are 39% and 136%, and RPBE's 30% and 98%. Always guessing the median measured value would err by 18% and 0.05 eV (44%), so both miss our marks. It was noticed afterwards that one measured descent probably counts from a trap at the step's brink. Counted so, r²SCAN+rVV10's median error falls to 0.10 eV (85%), which still misses. Real steps have kinks, at which descent can be easier. On flat faces, mostly of metals, r²SCAN+rVV10's barriers have a median error of 26% against 87 measurements, which misses our mark of 20%.", "Against 26 measured adsorption energies of metal atoms, nearly all on metals, r²SCAN+rVV10's median error is 26% (0.53 eV; always guessing the measured median gives 15%), and it binds too strongly in 21. That misses our mark of 10%.", "A harder search from other starts, begun on another potential, was made for 7 random cases of this sort (1 slower one had not ended, and may do worse). It changed none of 27 barriers by over 0.03 eV, and 1 more had a value in only one of the searches. Rearranged structures are only met by chance, and it met one over 0.1 eV below the usual search's lowest in none of those cases.", "In 4 random cases at steps, one more layer with a finer k-mesh and more vacuum changed barriers by a mean of 0.02 eV (4% of their mean size) and at most 0.05 eV, and adsorption energies by a mean of 0.01 eV (1% or less of their mean size) and at most 0.01 eV. It changed one case's Ehrlich–Schwoebel barriers by more, from +0.09 to -0.06 eV by a hop, and from -0.07 to -0.16 by exchange. Wider terraces weren't tried. "], "meanings": "An adsorption energy is from the clean slab and the free atom, and is negative where the atom binds. The terrace's hop runs along the step, between the first and second rows behind the edge's own. A barrier for descending counts from the lowest site at the brink, or from the terrace's if the brink has none. An Ehrlich–Schwoebel barrier is the descent's saddle less that of the terrace's hop. In an exchange the adatom takes the place of an atom of the edge, and pushes it out to the step's foot. Exchange on the terrace and along the foot isn't covered, though on some (100) faces it is the terrace's easier move.", "doubts": ["Some of these results are doubtful; see the notes after them."], "energies_eV": {"barrier for hopping on the terrace": {"PBEsol": 0.198, "r²SCAN+rVV10": 0.201, "RPBE": 0.174}, "barrier for hopping along the step's foot": {"PBEsol": 0.649, "r²SCAN+rVV10": 0.599, "RPBE": 0.548}, "barrier for descending by a hop": {"PBEsol": 0.594, "r²SCAN+rVV10": 0.571, "RPBE": 0.479}, "Ehrlich–Schwoebel barrier, by a hop": {"PBEsol": 0.411, "r²SCAN+rVV10": 0.462, "RPBE": 0.323}, "barrier for descending by exchange": {"PBEsol": 0.299, "r²SCAN+rVV10": 0.236, "RPBE": 0.304}, "Ehrlich–Schwoebel barrier, by exchange": {"PBEsol": 0.116, "r²SCAN+rVV10": 0.127, "RPBE": 0.148}, "energy at the step's foot, from the terrace": {"PBEsol": -1.088, "r²SCAN+rVV10": -0.982, "RPBE": -0.818}, "adsorption energy at the step's foot": {"PBEsol": -6.023, "r²SCAN+rVV10": -5.197, "RPBE": -4.452}}, "agreement_between_methods": ["The barrier for hopping along the step's foot spans 0.101 eV among these 3 methods, or 17% of their mean size.", "The adsorption energy at the step's foot spans 1.571 eV among these 3 methods, or 30% of their mean size.", "Of descent by a hop and descent by exchange, descent by exchange is lower in PBEsol, r²SCAN+rVV10 and RPBE.", "They agree on the sign of each energy that more than one of them gives."], "rates_per_second": {"about": "At 25, 100, 250 and 400 °C, for crossing one copy of that saddle from the site that its barrier counts from, by transition-state theory with no tunnelling or recrossing. Every method takes PBEsol's prefactors, which treat the adatom alone, on a held slab, as a quantum harmonic oscillator. The prefactors haven't been checked against measurements, and an error of 0.1 eV in a barrier changes a rate 49-fold at 25 °C and 5.6-fold at 400 °C.", "hopping on the terrace": {"prefactor": "2.2e12, 2.2e12, 2.2e12, 2.2e12 (from vibrations of 2.7, 2.8 and 5.9 THz at the site, and 3.5 and 5.9 THz across the saddle)", "note": "The barrier is under 3 kT from 400 °C in RPBE. The motion is then no longer by separate hops, and the rate is only a scale.", "PBEsol": "9.8e8, 4.6e9, 2.7e10, 7.1e10", "r²SCAN+rVV10": "8.7e8, 4.2e9, 2.5e10, 6.8e10", "RPBE": "2.5e9, 9.7e9, 4.6e10, 1.1e11", "fastest_over_slowest": "2.9, 2.3, 1.8, 1.6"}, "hopping along the step's foot": {"prefactor": "1.6e12, 1.6e12, 1.6e12, 1.6e12 (from vibrations of 2.0, 3.6 and 5.5 THz at the site, and 4.9 and 5.2 THz across the saddle)", "PBEsol": "1.7e1, 2.7e3, 8.9e5, 2.2e7", "r²SCAN+rVV10": "1.2e2, 1.3e4, 2.7e6, 5.2e7", "RPBE": "8.6e2, 6.3e4, 8.3e6, 1.2e8", "fastest_over_slowest": "51, 23, 9.4, 5.7"}, "descending by a hop": {"prefactor": "1.7e12, 1.7e12, 1.7e12, 1.7e12 (from vibrations of 2.4, 2.9 and 6.0 THz at the site, and 4.1 and 5.9 THz across the saddle)", "PBEsol": "1.6e2, 1.6e4, 3.3e6, 6.2e7", "r²SCAN+rVV10": "3.8e2, 3.3e4, 5.4e6, 9.1e7", "RPBE": "1.4e4, 5.8e5, 4.2e7, 4.5e8", "fastest_over_slowest": "88, 36, 13, 7.3"}, "descending by exchange": {"prefactor": "2.2e12, 2.2e12, 2.2e12, 2.2e12 (assumed to be that for hopping on the terrace, so these rates may be tenfold off or more)", "PBEsol": "1.9e7, 2.0e8, 2.9e9, 1.3e10", "r²SCAN+rVV10": "2.2e8, 1.4e9, 1.2e10, 3.7e10", "RPBE": "1.6e7, 1.7e8, 2.6e9, 1.1e10", "fastest_over_slowest": "14, 8.3, 4.5, 3.2"}}, "sites_and_saddles_in_PBEsol": {"terrace site": {"nearest_neighbours_A": "2 Rh at 2.44, 1 Rh at 2.46", "distance_beyond_the_edge's_row_A": -3.79, "height_over_the_edge's_row_A": 1.92, "most_displaced_atom_of_the_slab": "Rh, by 0.09 Å", "adatom's_Bader_charge_e": 0.02, "adatom's_Hirshfeld_moment_muB": 0.0, "change_in_the_work_function_eV": -0.32, "atoms_around_the_adatom_A": "Rh 0.00 0.00 0.00; Rh -1.41 -0.44 -1.94; Rh 1.41 -0.44 -1.94; Rh 0.00 1.92 -1.53; Rh 0.00 -2.69 -2.35; Rh -2.68 1.85 -1.57; Rh 2.68 1.85 -1.57; Rh 0.00 0.72 -3.95"}, "saddle on the terrace": {"energy_over_the_terrace_site_eV": 0.198, "nearest_neighbours_A": "1 Rh at 2.38, 1 Rh at 2.39", "distance_beyond_the_edge's_row_A": -3.36, "height_over_the_edge's_row_A": 1.95, "most_displaced_atom_of_the_slab": "Rh, by 0.12 Å", "adatom's_Bader_charge_e": 0.01, "adatom's_Hirshfeld_moment_muB": 0.0, "change_in_the_work_function_eV": -0.31, "adatom's_rough_share_of_the_motion_along_the_path": 0.95, "atoms_around_the_adatom_A": "Rh 0.00 0.00 0.00; Rh -0.71 -0.89 -2.09; Rh 0.74 1.54 -1.67; Rh -1.94 1.40 -1.63; Rh 2.00 -0.80 -2.01; Rh -0.65 3.68 -1.32; Rh -3.34 -0.82 -2.06; Rh 0.70 -3.11 -2.47; Rh 3.38 1.44 -1.68; Rh 0.70 0.30 -4.06"}, "site at the brink": {"energy_over_the_terrace_site_eV": 0.015, "nearest_neighbours_A": "2 Rh at 2.44, 1 Rh at 2.48", "distance_beyond_the_edge's_row_A": -1.54, "height_over_the_edge's_row_A": 1.92, "most_displaced_atom_of_the_slab": "Rh, by 0.07 Å", "adatom's_Bader_charge_e": -0.01, "adatom's_Hirshfeld_moment_muB": 0.0, "change_in_the_work_function_eV": -0.31, "atoms_around_the_adatom_A": "Rh 0.00 0.00 0.00; Rh -1.40 -0.39 -1.96; Rh 1.40 -0.39 -1.96; Rh 0.00 1.88 -1.62; Rh 0.00 -2.62 -2.34; Rh -2.68 1.86 -1.61; Rh 2.68 1.86 -1.61; Rh 0.00 0.81 -3.96"}, "saddle of the descent by a hop": {"energy_over_the_terrace_site_eV": 0.608, "nearest_neighbours_A": "2 Rh at 2.32", "distance_beyond_the_edge's_row_A": 0.99, "height_over_the_edge's_row_A": 1.49, "most_displaced_atom_of_the_slab": "Rh, by 0.18 Å", "adatom's_Bader_charge_e": 0.0, "adatom's_Hirshfeld_moment_muB": 0.0, "change_in_the_work_function_eV": -0.26, "adatom's_rough_share_of_the_motion_along_the_path": 0.99, "atoms_around_the_adatom_A": "Rh 0.00 0.00 0.00; Rh -1.51 -0.70 -1.62; Rh 1.51 -0.70 -1.62; Rh 0.00 -2.88 -1.97; Rh 0.00 0.54 -3.46; Rh 4.05 -0.72 -1.65; Rh -4.05 -0.72 -1.65; Rh 2.68 0.56 -3.50; Rh -2.68 0.56 -3.50; Rh 1.33 2.82 -3.17; Rh -1.33 2.82 -3.17; Rh 2.69 -2.95 -1.99; Rh -2.69 -2.95 -1.99"}, "saddle of the descent by exchange": {"energy_over_the_terrace_site_eV": 0.314, "nearest_neighbours_A": "1 Rh at 2.37, 1 Rh at 2.44, 1 Rh at 2.45", "distance_beyond_the_edge's_row_A": -0.85, "height_over_the_edge's_row_A": 1.45, "most_displaced_atom_of_the_slab": "Rh, by 0.96 Å, with its neighbours 1 Rh at 2.37, 2 Rh at 2.47, 2 Rh at 2.73 Å", "adatom's_Bader_charge_e": -0.03, "adatom's_Hirshfeld_moment_muB": 0.0, "change_in_the_work_function_eV": -0.16, "adatom's_rough_share_of_the_motion_along_the_path": 0.32, "atoms_around_the_adatom_A": "Rh 0.00 0.00 0.00; Rh -0.01 2.05 -1.20; Rh 1.40 -1.18 -1.61; Rh -1.41 -1.18 -1.61; Rh 2.56 1.11 -1.26; Rh -2.57 1.11 -1.26; Rh 0.00 0.05 -3.53; Rh 0.00 -3.39 -2.01"}, "site at the step's foot": {"energy_over_the_terrace_site_eV": -1.088, "nearest_neighbours_A": "1 Rh at 2.51, 2 Rh at 2.59, 2 Rh at 2.61", "distance_beyond_the_edge's_row_A": 2.3, "height_over_the_edge's_row_A": -0.05, "most_displaced_atom_of_the_slab": "Rh, by 0.08 Å", "adatom's_Bader_charge_e": -0.02, "adatom's_Hirshfeld_moment_muB": 0.0, "change_in_the_work_function_eV": -0.06, "atoms_around_the_adatom_A": "Rh 0.00 0.00 0.00; Rh 0.00 -1.05 -2.28; Rh 1.35 1.24 -1.83; Rh -1.35 1.24 -1.83; Rh 1.34 -2.21 -0.34; Rh -1.34 -2.21 -0.34; Rh 2.69 -1.02 -2.22; Rh -2.69 -1.02 -2.22; Rh 0.00 3.51 -1.46"}, "saddle along the step's foot": {"energy_over_the_terrace_site_eV": -0.439, "nearest_neighbours_A": "1 Rh at 2.38, 1 Rh at 2.39, 2 Rh at 2.70", "distance_beyond_the_edge's_row_A": 2.23, "height_over_the_edge's_row_A": -0.05, "most_displaced_atom_of_the_slab": "Rh, by 0.17 Å", "adatom's_Bader_charge_e": 0.02, "adatom's_Hirshfeld_moment_muB": 0.0, "change_in_the_work_function_eV": -0.09, "adatom's_rough_share_of_the_motion_along_the_path": 0.96, "atoms_around_the_adatom_A": "Rh 0.00 0.00 0.00; Rh 0.00 -2.36 -0.28; Rh 0.00 1.42 -1.93; Rh -1.33 -0.94 -2.16; Rh 1.33 -0.94 -2.16; Rh 2.67 -2.20 -0.30; Rh -2.67 -2.20 -0.30; Rh -2.67 1.33 -1.84; Rh 2.67 1.33 -1.84; Rh -1.35 3.60 -1.47; Rh 1.35 3.60 -1.47"}}, "clean_surface": {"work_function_eV": {"PBEsol": 5.09, "r²SCAN+rVV10": 5.02, "RPBE": 4.78}, "largest_Hirshfeld_moment_of_an_atom_muB": {"PBEsol": 0.0, "r²SCAN+rVV10": 0.73, "RPBE": 0.0}}, "free_atom": {"moment_muB": {"PBEsol": 3.0, "r²SCAN+rVV10": 3.0, "RPBE": 3.0}}, "notes_on_the_results": {"doubts": ["The clean slab is magnetic in r²SCAN+rVV10 (up to 0.73 μB on an atom), but not in PBEsol and RPBE. That magnetism may be an error of the functional, which its values then carry."]}, "run_times": ["r²SCAN+rVV10 relaxation of a bulk metal in the DFT code (1 atoms): 9 s on 8 vCPUs (AMD EPYC).", "r²SCAN+rVV10 relaxation of a clean slab (96 atoms): 7,066 s on 16 vCPUs (AMD EPYC).", "PBEsol relaxation of a bulk metal in the DFT code (1 atoms): 8 s on 8 vCPUs (AMD EPYC).", "PBEsol relaxation of a clean slab, 2 runs (96 atoms): 196 to 647 s each on 16 vCPUs (AMD EPYC).", "search for sites and paths on the learned potential PET-MAD-S v1.6.0 (97 atoms): 402 s on 8 vCPUs (AMD EPYC).", "PBEsol single points that steer the search in the DFT code, 8 runs (97 atoms): 69 to 441 s each on 16 vCPUs (AMD EPYC).", "search for sites and paths on the learned potential PET-MAD-S v1.6.0, corrected to the DFT points so far, 3 runs (97 atoms): 314 to 923 s each on 8 vCPUs (AMD EPYC).", "PBEsol points that settle a minimum, and its search for lower states, in the DFT code, 3 runs (97 atoms): 607 to 760 s each on 16 vCPUs (AMD EPYC).", "PBEsol points that settle a saddle, and its search for lower states, in the DFT code, 4 runs (97 atoms): 706 to 1,176 s each on 16 vCPUs (AMD EPYC).", "PBEsol single point of a clean slab, with the search for lower states, in the DFT code (96 atoms): 812 s on 16 vCPUs (AMD EPYC).", "PBEsol states of a free atom in the DFT code (1 atoms): 15 s on 8 vCPUs (AMD EPYC).", "PBEsol single points for the adatom's vibrations in the DFT code, 6 runs (97 atoms): 221 to 416 s each on 16 vCPUs (AMD EPYC, Intel Xeon).", "r²SCAN+rVV10 single point of a clean slab, with the search for lower states, in the DFT code (96 atoms): 1,578 s on 16 vCPUs (AMD EPYC).", "r²SCAN+rVV10 states of a free atom in the DFT code (1 atoms): 35 s on 8 vCPUs (AMD EPYC).", "r²SCAN+rVV10 points that settle a minimum, and its search for lower states, in the DFT code, 3 runs (97 atoms): 814 to 1,390 s each on 32 vCPUs (AMD EPYC).", "r²SCAN+rVV10 points that settle a saddle, and its search for lower states, in the DFT code, 4 runs (97 atoms): 1,187 to 1,635 s each on 32 vCPUs (AMD EPYC).", "RPBE relaxation of a bulk metal in the DFT code (1 atoms): 8 s on 8 vCPUs (AMD EPYC).", "RPBE relaxation of a clean slab, 2 runs (96 atoms): 241 to 549 s each on 16 vCPUs (AMD EPYC).", "RPBE single point of a clean slab, with the search for lower states, in the DFT code (96 atoms): 771 s on 16 vCPUs (AMD EPYC).", "RPBE states of a free atom in the DFT code (1 atoms): 13 s on 8 vCPUs (AMD EPYC).", "RPBE points that settle a minimum, and its search for lower states, in the DFT code, 3 runs (97 atoms): 663 to 942 s each on 16 vCPUs (AMD EPYC).", "RPBE points that settle a saddle, and its search for lower states, in the DFT code, 4 runs (97 atoms): 842 to 1,017 s each on 16 vCPUs (AMD EPYC)."]}